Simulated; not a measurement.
{"formula": "Fr2TlInBr6", "space_group": "Fm-3m", "property": "relaxed structure and formation energy", "method": {"name": "r²SCAN+rVV10", "program": "our DFT code", "known_error": "On compounds with a large volume per atom in our tests, it missed measured formation enthalpies by 0.06 eV per atom and volumes by 1.7% on average."}, "notes": ["A learned potential took the relaxation's first steps, and DFT finished it. No distortion of lower symmetry was looked for, except any that an order of spins or orbitals brings, so the crystal may be unstable against one.", "The values with spin–orbit coupling rest on a further run, with no atom moved. All the others leave it out. In our tests on six compounds, our DFT code and VASP differed by 0.01 eV per atom on average in the coupling's effect on the formation energy.", "The hull is built from a list of measured and predicted phases of these elements, in the same method. Most of those were relaxed by a learned potential and then loosely by DFT, which in a few left the potential's cell as it was.", "Our list of phases has no other structure of this formula, so none was compared.", "Nearly all the compounds of Fr from which the hull is built are copies of like elements' compounds, so a missing competing phase is likelier than usual.", "Francium has no stable isotope, so this crystal is radioactive.", "Without spin–orbit coupling, the gap in r²SCAN+rVV10 of a halide of Tl or Pb is typically about 10% too narrow."], "structure": {"cell": {"a": 11.527}, "sites": [["Fr", "8c", 0.25, 0.25, 0.25], ["Tl", "4a", 0, 0, 0], ["In", "4b", 0.5, 0.5, 0.5], ["Br", "24e", 0.2678, 0, 0]], "relaxed_in": "r²SCAN+rVV10", "before_relaxation": {"source": "a guess, made by putting other elements into another crystal's structure, with its cell estimated from like compounds, by learned potentials and a fit to DFT's volumes", "space_group": "Fm-3m", "cell": {"a": 11.72}, "sites": [["Fr", "8c", 0.25, 0.25, 0.25], ["Tl", "4a", 0, 0, 0], ["In", "4b", 0.5, 0.5, 0.5], ["Br", "24e", 0.2685, 0, 0]]}}, "values": {"formation_energy_eV_per_atom": -1.434, "energy_above_hull_meV_per_atom": 13, "band_gap_eV": 1.94, "gap_is_direct": false, "least_direct_gap_eV": 2.66, "density_g_per_cm3": 5.4, "volume_Å3_per_atom": 38.29, "magnetic_order": "none", "formation_energy_with_spin_orbit_eV_per_atom": -1.415, "band_gap_with_spin_orbit_eV": 1.87, "least_direct_gap_with_spin_orbit_eV": 2.58, "dimensions_of_bonding": 3, "is_polar": false, "nearest_neighbours_Å": {"In–Br": 2.68, "Tl–Br": 3.09, "Fr–Br": 4.08}, "neighbours": {"Fr": "12 Br at 4.08 Å [FrBr₁₂ cuboctahedron]", "Tl": "6 Br at 3.09 Å [TlBr₆ octahedron]", "In": "6 Br at 2.68 Å [InBr₆ octahedron]", "Br": "1 In at 2.68 Å, 1 Tl at 3.09 Å (In–Br–Tl 180°) and 4 Fr at 4.08 Å"}, "lowest_mixture_of_other_formulas": [{"formula": "Fr3In2Br9", "space_group": "R-3c", "share_of_atoms": 0.7, "formation_energy_eV_per_atom": -1.51, "structure_is_by_analogy": true}, {"formula": "TlBr", "space_group": "Pm-3m", "share_of_atoms": 0.2, "formation_energy_eV_per_atom": -0.954, "structure_is_from": "the Materials Project"}, {"formula": "FrBr", "space_group": "Pm-3m", "share_of_atoms": 0.1, "formation_energy_eV_per_atom": -1.992, "structure_is_by_analogy": true}], "energy_above_that_mixture_meV_per_atom": 13}, "notes_on_the_results": {"notes": ["Through its 6 Br, Tl shares corners with 6 In. Through its 6 Br, In shares corners with 6 Tl. That count leaves out Fr.", "The formation energy is relative to bcc Fr (a calculated form, as the solid has never been made), hcp Tl, fcc In and solid Br₂.", "The relaxed crystal is itself among the listed phases, one built by analogy with a form of Cs₂TlInBr₆.", "No moments survive from a start with parallel spins.", "The band gap is indirect, from X to L. The least direct gap lies at a point near k = (0.69, 0.53, 0.27). Here k is in the reciprocal axes of the conventional cell."]}, "run_times": {"relaxation_and_ground_state": ["The learned potential PET-MAD, first guess at the structure, which DFT may not use (10 atoms): 21 s on 4 vCPUs (AMD EPYC).", "Our DFT code, r²SCAN+rVV10 single point, 2 runs (10 atoms): 14 s (16 k-points) and 24 s (3×3×3 k-mesh, spin-polarised) on 4 vCPUs (AMD EPYC).", "Our DFT code, r²SCAN+rVV10 relaxation (10 atoms, 3×3×3 k-mesh, 5 steps): 51 s on 4 vCPUs (AMD EPYC).", "Our DFT code, r²SCAN+rVV10 relaxation (10 atoms, 5×5×5 k-mesh, 2 steps): 12 s on 16 vCPUs (Intel Xeon).", "Our DFT code, r²SCAN+rVV10 single point with band energies, 2 runs (10 atoms, 3×3×3 k-mesh): 18 s (bands at 22 k-points) and 22 s (bands at 35 k-points) on 4 vCPUs (AMD EPYC).", "Our DFT code, r²SCAN+rVV10 single point with band energies (10 atoms, 3×3×3 k-mesh, bands at 45 k-points): 14 s on 16 vCPUs (Intel Xeon).", "Our DFT code, r²SCAN+rVV10+SOC single point with band energies (10 atoms, 16 k-points, bands at 10 k-points): 45 s on 16 vCPUs (Intel Xeon).", "Together these used 29 vCPU-minutes."]}}